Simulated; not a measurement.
{"formula": "Ba5Sr4Mg2", "space_group": "Pbam", "property": "Bader charges", "method": {"name": "r²SCAN, with Bader's analysis of the density", "program": "our DFT code", "known_error": "In our tests on over 100 crystals, our DFT code's and VASP's mean charges of an element differed by 0.01 e in the median, and by about 0.3 e at most, in perchlorates, where our DFT code's match a calculation with all the electrons."}, "notes": ["Sites are numbered by element in the order of the structure's list, and are given only where an element's atoms differ by 0.05 e or more.", "A Bader charge is not an oxidation state: in a salt it's usually smaller, and in an alloy it also counts how the atoms share the space.", "Our own script averages the atoms' charges, and gives any maximum of the density on a bond between two like atoms of a non-metal or metalloid to those atoms.", "Electrons between the atoms, as in an electride, count as an atom's unless the density has a maximum there."], "caution": "The crystal's structure or ground state is in some doubt; see the notes after the results.", "values": {"mean_charges_e": {"Ba": 0.63, "Sr": -0.04, "Mg": -1.5}, "charges_of_unlike_sites_e": {"Ba1": 0.35, "Ba2": 0.65, "Ba3": 0.76, "Sr1": 0.06, "Sr2": -0.14}, "mean_basin_volumes_Å3": {"Ba": 47.9, "Sr": 59.8, "Mg": 63.7}}, "structure": {"cell": {"a": 11.059, "b": 24.342, "c": 4.503}, "sites": [["Ba", "2a", 0, 0, 0], ["Ba", "4g", 0.135, 0.4184, 0], ["Ba", "4g", 0.2396, 0.2259, 0], ["Sr", "4h", 0.0578, 0.8464, 0.5], ["Sr", "4h", 0.1988, 0.5742, 0.5], ["Mg", "4h", 0.0158, 0.3041, 0.5]], "relaxed_in": "r²SCAN", "starting_structure": "a calculated one from the Alexandria database"}, "ground_state": {"method": "r²SCAN", "program": "our DFT code", "energy_above_hull_meV_per_atom": 29, "magnetic_order": "ferromagnetic", "kind_of_order_is_decided_in_this_method": false}, "notes_on_the_results": {"notes": ["The remaining notes are on the crystal's structure and ground state.", "The magnetic order is undecided, since a rougher run with opposed spins, which are slight within the atomic spheres, ended near or below parallel spins and wasn't followed up. DFT often gives a metal weak moments that the real one lacks, so this one's may not be real."]}, "run_times": {"this_property": ["Our DFT code, r²SCAN single point with Bader charges, 2 runs (22 atoms, 72 k-points, spin-polarised): 10 to 26 min each on 32 vCPUs (Intel Xeon).", "Our DFT code, r²SCAN single point with Bader charges, with its SCF unconverged (22 atoms, 72 k-points, spin-polarised): 11 min on 16 vCPUs (Intel Xeon).", "Together these used 22 vCPU-hours."]}}